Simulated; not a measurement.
{"material": "RhSn₂ on InAs(110)", "family": "metallic compounds on III–V and II–VI semiconductors", "design": {"semiconductor": "InAs", "face": "(110)", "contact": "RhSn2"}, "name": "RhSn₂ on InAs(110)", "semiconductor": "InAs", "semiconductor_face": "(110)", "contact": "RhSn2", "contact_structure": "relaxed from COD 1523795", "contact_space_group": "I4/mcm", "spin": "none, so any magnetic order is left out", "terminating_element": null, "segregated_element": null, "method": "Periodic cells of alternating semiconductor and contact, each with two interfaces and its own orientation of the contact, which takes the strain. The learned potential PET-MAD chose each cell's endings and arrangement. Our DFT code then relaxed all but the semiconductor's middle in r²SCAN (PAW, 480 eV). A barrier joins r²SCAN's Fermi level to the bulk's HSE06 band edges through the electrostatic potential in that middle, with spin–orbit coupling in the valence edge. It and the interface energy are means of the cell's two interfaces. The interface energy is against the bulk semiconductor and the strained contact, whose strain energy is the learned potential's, at the chemical potentials given, which are in the middle of any range that is left free, and against the pure element for any added atoms. That with no reservoir has each cell at the potentials that favour it least, of those that the two crystals allow. A relaxation has settled once its forces are under 0.12 eV/Å and the next step promises under 0.03 eV, or once they are under 0.35 eV/Å and two steps have gained under 0.03 eV.", "check_against_measurements": {"summary": "This method failed its comparison with measurements on such contacts. Against 47 published barriers of cleanly laid contacts on III–V crystals, nearly all pure metals and two on an antimony-covered face, it was 0.30 eV off (root mean square), and 0.19 eV too low on average. The difference between two contacts on one crystal was 0.22 eV off, which is worse than the 0.17 eV of predicting none, though the difference between two semiconductors under one metal did beat that. These compounds, the ordered alloys and interface energies are unchecked. So these values are this method's, and aren't known to be a real contact's.", "properties": {}}, "notes": ["arsenic's chemical potential is against its layers as r²SCAN relaxed them, which lie much further apart than in grey arsenic", "every interface is clean and at 0 K; the search lets the outer 3 to 4 Å of each crystal mix, which for a reactive metal can take up most or all of the contact, as that may be only 11 Å thick", "the search is short and can miss the lowest arrangement, and the barriers have no image lowering or band bending", "the k-mesh is shifted to leave out the zone's centre, so states at a band's very edge aren't sampled; a negative barrier means that the Fermi level lies in the band, and its size is rough", "VASP supplied the band edges' small steps from the k-mesh to the true extrema, and the spin–orbit shift"], "caution": "Some of these results are doubtful; see the notes after them.", "electron_barrier_eV": -0.48, "hole_barrier_eV": 0.73, "hse06_band_gap_eV": 0.25, "interface_energy_J_per_m2": 0.8, "interface_energy_with_no_reservoir_J_per_m2": 1.04, "values_are": "means over the cells", "cells_without_a_result": 0, "barrier_standard_error_eV": 0.07, "barrier_standard_error_is": "from the 0.14 eV by which such a contact's cells usually scatter", "chemical_potentials_against_the_elements_eV": {"In": -0.39, "As": -0.39, "Rh": -0.66, "Sn": -0.33}, "cells": [{"contact_face": "(101)", "contact_strains_percent": [0.4, -5.0], "area_angstrom2": 52.8, "formula": "As24In24Rh14Sn26", "electron_barrier_eV": -0.49, "hole_barrier_eV": 0.74, "interface_energy_J_per_m2": 0.67, "k_mesh": [4, 4, 1], "largest_force_eV_per_angstrom": 0.088, "relaxation_settled": true, "thickest_mixed_layer_angstrom": 0.0, "contact_atoms": 40, "contact_atoms_over_3.6_angstrom_from_the_semiconductors": 28, "structure_from_the_learned_potential": {"lattice_angstrom": [[0.0, 6.108, 0.0], [-8.638, 0.0, 0.0], [3.141, 0.013, 40.954]], "species": ["Sn", "Sn", "Rh", "Rh", "Sn", "Sn", "Sn", "Sn", "Rh", "Rh", "Sn", "As", "As", "In", "In", "In", "As", "As", "In", "As", "As", "In", "In", "In", "As", "In", "As", "In", "As", "In", "As", "In", "As", "In", "As", "In", "As", "In", "As", "In", "As", "In", "As", "In", "As", "In", "As", "In", "In", "As", "As", "As", "In", "In", "As", "In", "As", "In", "As", "Sn", "Rh", "Rh", "Sn", "Sn", "Sn", "Sn", "Rh", "Rh", "Sn", "Sn", "Sn", "Sn", "Rh", "Rh", "Sn", "Sn", "Sn", "Sn", "Rh", "Rh", "Sn", "Sn", "Sn", "Sn", "Rh", "Rh", "Sn", "Sn"], "cartesian_positions_angstrom": [[-2.702, 1.877, -16.395], [-6.909, 4.969, -16.397], [-4.441, 5.926, -16.235], [-8.571, 2.927, -16.186], [-1.888, 4.96, -15.748], [-5.989, 1.925, -15.545], [-0.253, 0.854, -14.558], [-4.43, 4.05, -14.177], [-1.88, 2.9, -14.083], [-6.508, 5.935, -13.816], [-8.091, 3.799, -13.464], [-6.542, 1.876, -12.098], [-2.199, 1.567, -12.033], [-4.401, 0.027, -12.002], [-8.521, 0.216, -11.514], [-2.222, 3.051, -9.798], [-4.318, 4.669, -9.774], [0.002, 4.516, -9.653], [-6.409, 3.077, -9.646], [-2.162, 1.56, -7.6], [-6.468, 1.495, -7.556], [-4.29, 6.108, -7.542], [-0.024, 6.12, -7.526], [-2.16, 3.054, -5.399], [-4.319, 4.581, -5.399], [-6.478, 3.054, -5.399], [0.0, 4.581, -5.399], [0.0, 0.0, -3.239], [-2.16, 1.527, -3.239], [-4.319, 0.0, -3.239], [-6.478, 1.527, -3.239], [-6.478, 3.054, -1.08], [0.0, 4.581, -1.08], [-2.16, 3.054, -1.08], [-4.319, 4.581, -1.08], [-4.319, 0.0, 1.08], [-6.478, 1.527, 1.08], [0.0, 0.0, 1.08], [-2.16, 1.527, 1.08], [-2.16, 3.054, 3.239], [-4.319, 4.581, 3.239], [-6.478, 3.054, 3.239], [0.0, 4.581, 3.239], [0.0, 0.0, 5.399], [-2.16, 1.527, 5.399], [-4.319, 0.0, 5.399], [-6.478, 1.527, 5.399], [-2.139, 3.067, 7.523], [-6.508, 3.06, 7.537], [-4.33, 4.555, 7.561], [-8.636, 4.614, 7.6], [-2.163, 1.459, 9.651], [-4.4, 0.03, 9.652], [-8.576, 6.11, 9.793], [-6.485, 1.624, 9.771], [-2.232, 3.292, 11.485], [-8.58, 4.639, 12.038], [-6.388, 3.092, 11.993], [-4.232, 4.915, 12.085], [-2.717, 0.769, 13.459], [-4.317, 2.891, 13.832], [-0.299, 5.963, 14.081], [-6.385, 1.014, 14.176], [-1.936, 3.921, 14.558], [-4.826, 4.995, 15.548], [-0.285, 1.923, 15.741], [-2.236, 5.997, 16.187], [-6.373, 2.883, 16.239], [-3.901, 1.928, 16.399], [-8.111, 4.944, 16.392], [-2.309, 3.904, 17.903], [-6.62, 0.829, 17.945], [-4.074, 5.974, 18.321], [-8.386, 2.915, 18.311], [-1.486, 0.853, 18.641], [-5.792, 3.908, 18.675], [-4.236, 1.919, 20.121], [-8.556, 4.98, 20.098], [-5.99, 5.961, 20.491], [-1.678, 2.907, 20.462], [-3.432, 4.975, 20.832], [-7.751, 1.927, 20.856], [-1.873, 0.857, 22.281], [-6.178, 3.909, 22.313], [-3.599, 2.921, 22.63], [-7.922, 5.968, 22.643], [-1.05, 3.883, 23.011], [-5.358, 0.848, 23.051]]}, "structure_relaxed_in_r2scan": {"lattice_angstrom": [[0.0, 6.108, 0.0], [-8.638, 0.0, 0.0], [3.177, 0.009, 40.959]], "species": ["Sn", "Sn", "Rh", "Rh", "Sn", "Sn", "Sn", "Sn", "Rh", "Rh", "Sn", "As", "As", "In", "In", "In", "As", "As", "In", "As", "As", "In", "In", "In", "As", "In", "As", "In", "As", "In", "As", "In", "As", "In", "As", "In", "As", "In", "As", "In", "As", "In", "As", "In", "As", "In", "As", "In", "In", "As", "As", "As", "In", "In", "As", "In", "As", "In", "As", "Sn", "Rh", "Rh", "Sn", "Sn", "Sn", "Sn", "Rh", "Rh", "Sn", "Sn", "Sn", "Sn", "Rh", "Rh", "Sn", "Sn", "Sn", "Sn", "Rh", "Rh", "Sn", "Sn", "Sn", "Sn", "Rh", "Rh", "Sn", "Sn"], "cartesian_positions_angstrom": [[-2.706, 1.864, -16.384], [-6.928, 4.985, -16.409], [-4.47, 5.916, -16.234], [-8.599, 2.954, -16.167], [-1.906, 4.949, -15.733], [-5.995, 1.947, -15.555], [-0.267, 0.856, -14.576], [-4.448, 4.056, -14.176], [-1.905, 2.882, -14.027], [-6.526, 5.992, -13.77], [-8.123, 3.83, -13.519], [-6.509, 1.931, -12.139], [-2.178, 1.532, -12.014], [-4.389, 0.023, -12.032], [-8.476, 0.201, -11.55], [-2.204, 3.063, -9.828], [-4.314, 4.669, -9.773], [0.023, 4.523, -9.642], [-6.399, 3.048, -9.682], [-2.157, 1.572, -7.596], [-6.46, 1.498, -7.545], [-4.279, 6.107, -7.559], [-0.02, 6.122, -7.539], [-2.16, 3.054, -5.399], [-4.319, 4.581, -5.399], [-6.478, 3.054, -5.399], [0.0, 4.581, -5.399], [0.0, 0.0, -3.239], [-2.16, 1.527, -3.239], [-4.319, 0.0, -3.239], [-6.478, 1.527, -3.239], [-6.478, 3.054, -1.08], [0.0, 4.581, -1.08], [-2.16, 3.054, -1.08], [-4.319, 4.581, -1.08], [-4.319, 0.0, 1.08], [-6.478, 1.527, 1.08], [0.0, 0.0, 1.08], [-2.16, 1.527, 1.08], [-2.16, 3.054, 3.239], [-4.319, 4.581, 3.239], [-6.478, 3.054, 3.239], [0.0, 4.581, 3.239], [0.0, 0.0, 5.399], [-2.16, 1.527, 5.399], [-4.319, 0.0, 5.399], [-6.478, 1.527, 5.399], [-2.142, 3.069, 7.538], [-6.52, 3.056, 7.556], [-4.339, 4.554, 7.546], [-8.643, 4.627, 7.596], [-2.186, 1.47, 9.641], [-4.405, -0.002, 9.683], [-8.597, 6.119, 9.827], [-6.489, 1.62, 9.771], [-2.312, 3.256, 11.548], [-8.618, 4.595, 12.017], [-6.411, 3.084, 12.025], [-4.28, 4.982, 12.132], [-2.689, 0.789, 13.518], [-4.293, 2.948, 13.773], [-0.272, 5.945, 14.028], [-6.369, 1.017, 14.177], [-1.914, 3.923, 14.577], [-4.827, 5.013, 15.554], [-0.275, 1.906, 15.732], [-2.218, 6.02, 16.166], [-6.351, 2.874, 16.236], [-3.893, 1.941, 16.41], [-8.116, 4.928, 16.387], [-2.317, 3.908, 17.892], [-6.632, 0.819, 17.946], [-4.075, 5.972, 18.318], [-8.385, 2.922, 18.292], [-1.483, 0.844, 18.651], [-5.796, 3.896, 18.69], [-4.23, 1.927, 20.111], [-8.562, 4.99, 20.113], [-5.976, 5.968, 20.5], [-1.675, 2.915, 20.458], [-3.421, 4.982, 20.846], [-7.728, 1.936, 20.847], [-1.855, 0.841, 22.27], [-6.169, 3.897, 22.308], [-3.576, 2.918, 22.636], [-7.903, 5.975, 22.667], [-1.018, 3.871, 23.013], [-5.332, 0.852, 23.067]]}}, {"contact_face": "(001)", "contact_strains_percent": [0.7, -5.0], "area_angstrom2": 79.1, "formula": "As36In36Rh16Sn38", "electron_barrier_eV": -0.37, "hole_barrier_eV": 0.62, "interface_energy_J_per_m2": 0.67, "k_mesh": [4, 2, 1], "largest_force_eV_per_angstrom": 0.088, "relaxation_settled": true, "thickest_mixed_layer_angstrom": 0.0, "contact_atoms": 54, "contact_atoms_over_3.6_angstrom_from_the_semiconductors": 40, "structure_from_the_learned_potential": {"lattice_angstrom": [[0.0, 6.108, 0.0], [-12.957, 0.0, 0.0], [4.329, 3.053, 40.708]], "species": ["Sn", "Sn", "Sn", "Sn", "Sn", "Sn", "Sn", "Sn", "Rh", "Rh", "Rh", "Rh", "Sn", "Sn", "Sn", "Sn", "Sn", "Sn", "Sn", "In", "As", "As", "In", "As", "In", "As", "In", "As", "In", "In", "As", "As", "As", "As", "In", "In", "In", "In", "As", "In", "As", "In", "As", "In", "As", "In", "As", "In", "As", "In", "As", "In", "As", "In", "As", "In", "As", "In", "As", "In", "As", "In", "As", "In", "As", "In", "As", "In", "As", "In", "As", "In", "As", "In", "In", "As", "In", "As", "As", "As", "In", "In", "As", "In", "As", "In", "As", "In", "As", "As", "In", "Sn", "Sn", "Sn", "Sn", "Sn", "Sn", "Sn", "Rh", "Rh", "Rh", "Rh", "Sn", "Sn", "Sn", "Sn", "Sn", "Sn", "Sn", "Sn", "Rh", "Rh", "Rh", "Rh", "Sn", "Sn", "Sn", "Sn", "Sn", "Sn", "Sn", "Sn", "Rh", "Rh", "Rh", "Rh"], "cartesian_positions_angstrom": [[-4.991, 2.627, -17.525], [-9.352, 4.517, -17.427], [-6.112, 5.715, -17.448], [-2.886, 4.588, -17.483], [-12.602, 5.64, -17.409], [-1.783, 1.504, -17.435], [-11.542, 2.528, -17.289], [-8.278, 1.54, -17.13], [-0.821, 3.595, -16.112], [-7.02, 3.664, -16.038], [-10.428, 0.408, -16.011], [-3.953, 0.57, -16.0], [-5.911, 1.846, -14.504], [-11.993, 4.862, -14.458], [-2.18, 5.302, -14.454], [-8.815, 4.841, -14.401], [-2.726, 2.438, -14.405], [-5.258, 4.853, -14.338], [-10.439, 2.325, -14.214], [0.027, 6.058, -11.976], [-2.207, 1.458, -11.938], [-6.438, 1.555, -11.874], [-8.586, 6.082, -11.835], [-10.767, 1.499, -11.75], [-4.395, 5.988, -11.747], [-0.026, 4.592, -9.771], [-2.137, 3.016, -9.768], [-8.614, 4.593, -9.678], [-6.479, 3.073, -9.69], [-10.799, 3.128, -9.679], [-4.293, 4.514, -9.627], [-2.143, 1.53, -7.58], [-10.811, 1.533, -7.57], [-6.474, 1.517, -7.562], [-0.005, 6.095, -7.564], [-8.646, 0.026, -7.523], [-4.302, 0.021, -7.519], [-10.797, 3.054, -5.399], [0.0, 4.581, -5.399], [-6.478, 3.054, -5.399], [-8.638, 4.581, -5.399], [-2.16, 3.054, -5.399], [-4.319, 4.581, -5.399], [-8.638, 0.0, -3.239], [-10.797, 1.527, -3.239], [-4.319, 0.0, -3.239], [-6.478, 1.527, -3.239], [0.0, 0.0, -3.239], [-2.16, 1.527, -3.239], [-6.478, 3.054, -1.08], [-8.638, 4.581, -1.08], [-2.16, 3.054, -1.08], [-4.319, 4.581, -1.08], [-10.797, 3.054, -1.08], [0.0, 4.581, -1.08], [-4.319, 0.0, 1.08], [-6.478, 1.527, 1.08], [0.0, 0.0, 1.08], [-2.16, 1.527, 1.08], [-8.638, 0.0, 1.08], [-10.797, 1.527, 1.08], [-2.16, 3.054, 3.239], [-4.319, 4.581, 3.239], [-10.797, 3.054, 3.239], [0.0, 4.581, 3.239], [-6.478, 3.054, 3.239], [-8.638, 4.581, 3.239], [0.0, 0.0, 5.399], [-2.16, 1.527, 5.399], [-8.638, 0.0, 5.399], [-10.797, 1.527, 5.399], [-4.319, 0.0, 5.399], [-6.478, 1.527, 5.399], [-6.467, 3.078, 7.517], [-10.812, 3.081, 7.522], [-8.64, 4.572, 7.562], [-2.17, 3.043, 7.565], [-0.019, 4.59, 7.572], [-4.308, 4.586, 7.58], [-6.464, 1.47, 9.627], [-0.011, 0.077, 9.683], [-8.648, 0.025, 9.686], [-10.784, 1.543, 9.677], [-4.309, 6.083, 9.759], [-2.195, 1.543, 9.774], [-6.57, 2.948, 11.742], [-12.944, 4.55, 11.751], [-10.756, 3.036, 11.828], [-8.612, 4.62, 11.872], [-4.382, 4.526, 11.926], [-2.158, 3.011, 11.977], [-12.593, 5.384, 14.21], [-7.398, 1.809, 14.332], [-4.875, 5.498, 14.4], [-10.954, 1.789, 14.393], [-4.318, 2.253, 14.452], [-1.182, 1.814, 14.45], [-8.064, 4.908, 14.502], [-6.098, 3.631, 15.996], [-12.574, 3.464, 16.003], [-9.163, 0.622, 16.039], [-2.966, 0.543, 16.11], [-10.422, 4.599, 17.118], [-0.73, 5.585, 17.285], [-3.928, 4.559, 17.431], [-1.79, 2.588, 17.401], [-5.03, 1.537, 17.479], [-8.256, 2.669, 17.445], [-11.498, 1.466, 17.424], [-7.135, 5.685, 17.518], [-9.353, 0.522, 18.883], [-2.851, 0.532, 18.965], [-12.583, 3.568, 18.902], [-6.089, 3.584, 18.919], [-11.488, 5.627, 20.278], [-5.01, 5.627, 20.42], [-0.693, 1.509, 20.332], [-7.172, 1.509, 20.369], [-10.409, 2.6, 20.3], [-3.93, 2.6, 20.405], [-1.773, 4.573, 20.336], [-8.251, 4.574, 20.368], [-12.571, 3.582, 21.785], [-6.105, 3.567, 21.803], [-2.88, 0.517, 21.824], [-9.332, 0.531, 21.742]]}, "structure_relaxed_in_r2scan": {"lattice_angstrom": [[0.0, 6.108, 0.0], [-12.957, 0.0, 0.0], [4.332, 3.072, 40.684]], "species": ["Sn", "Sn", "Sn", "Sn", "Sn", "Sn", "Sn", "Sn", "Rh", "Rh", "Rh", "Rh", "Sn", "Sn", "Sn", "Sn", "Sn", "Sn", "Sn", "In", "As", "As", "In", "As", "In", "As", "In", "As", "In", "In", "As", "As", "As", "As", "In", "In", "In", "In", "As", "In", "As", "In", "As", "In", "As", "In", "As", "In", "As", "In", "As", "In", "As", "In", "As", "In", "As", "In", "As", "In", "As", "In", "As", "In", "As", "In", "As", "In", "As", "In", "As", "In", "As", "In", "In", "As", "In", "As", "As", "As", "In", "In", "As", "In", "As", "In", "As", "In", "As", "As", "In", "Sn", "Sn", "Sn", "Sn", "Sn", "Sn", "Sn", "Rh", "Rh", "Rh", "Rh", "Sn", "Sn", "Sn", "Sn", "Sn", "Sn", "Sn", "Sn", "Rh", "Rh", "Rh", "Rh", "Sn", "Sn", "Sn", "Sn", "Sn", "Sn", "Sn", "Sn", "Rh", "Rh", "Rh", "Rh"], "cartesian_positions_angstrom": [[-4.999, 2.616, -17.528], [-9.376, 4.491, -17.416], [-6.138, 5.701, -17.429], [-2.901, 4.554, -17.483], [-12.618, 5.639, -17.402], [-1.788, 1.469, -17.419], [-11.545, 2.515, -17.287], [-8.293, 1.517, -17.143], [-0.83, 3.579, -16.105], [-7.043, 3.663, -16.026], [-10.456, 0.388, -16.003], [-3.994, 0.535, -16.042], [-5.858, 1.87, -14.525], [-12.016, 4.836, -14.447], [-2.181, 5.307, -14.449], [-8.827, 4.843, -14.414], [-2.742, 2.419, -14.439], [-5.2, 4.823, -14.321], [-10.453, 2.317, -14.209], [0.031, 6.054, -11.98], [-2.198, 1.465, -11.93], [-6.429, 1.567, -11.878], [-8.569, 6.075, -11.869], [-10.76, 1.477, -11.722], [-4.387, 5.987, -11.765], [-0.016, 4.602, -9.75], [-2.137, 3.032, -9.785], [-8.611, 4.613, -9.678], [-6.473, 3.096, -9.705], [-10.788, 3.134, -9.69], [-4.287, 4.536, -9.612], [-2.139, 1.548, -7.579], [-10.806, 1.544, -7.564], [-6.472, 1.533, -7.564], [-0.003, 6.106, -7.569], [-8.639, 0.033, -7.534], [-4.297, 0.034, -7.526], [-10.797, 3.054, -5.399], [0.0, 4.581, -5.399], [-6.478, 3.054, -5.399], [-8.638, 4.581, -5.399], [-2.16, 3.054, -5.399], [-4.319, 4.581, -5.399], [-8.638, 0.0, -3.239], [-10.797, 1.527, -3.239], [-4.319, 0.0, -3.239], [-6.478, 1.527, -3.239], [0.0, 0.0, -3.239], [-2.16, 1.527, -3.239], [-6.478, 3.054, -1.08], [-8.638, 4.581, -1.08], [-2.16, 3.054, -1.08], [-4.319, 4.581, -1.08], [-10.797, 3.054, -1.08], [0.0, 4.581, -1.08], [-4.319, 0.0, 1.08], [-6.478, 1.527, 1.08], [0.0, 0.0, 1.08], [-2.16, 1.527, 1.08], [-8.638, 0.0, 1.08], [-10.797, 1.527, 1.08], [-2.16, 3.054, 3.239], [-4.319, 4.581, 3.239], [-10.797, 3.054, 3.239], [0.0, 4.581, 3.239], [-6.478, 3.054, 3.239], [-8.638, 4.581, 3.239], [0.0, 0.0, 5.399], [-2.16, 1.527, 5.399], [-8.638, 0.0, 5.399], [-10.797, 1.527, 5.399], [-4.319, 0.0, 5.399], [-6.478, 1.527, 5.399], [-6.459, 3.089, 7.526], [-10.801, 3.087, 7.534], [-8.634, 4.589, 7.566], [-2.165, 3.052, 7.57], [-0.011, 4.6, 7.566], [-4.301, 4.603, 7.581], [-6.449, 1.487, 9.616], [0.008, 0.082, 9.695], [-8.635, 0.045, 9.708], [-10.773, 1.563, 9.681], [-4.3, 6.09, 9.786], [-2.177, 1.552, 9.755], [-6.552, 2.94, 11.769], [-12.92, 4.535, 11.728], [-10.728, 3.025, 11.874], [-8.591, 4.63, 11.886], [-4.36, 4.525, 11.934], [-2.131, 3.006, 11.985], [-12.606, 5.377, 14.214], [-7.343, 1.774, 14.328], [-4.894, 5.486, 14.445], [-10.978, 1.795, 14.421], [-4.327, 2.265, 14.462], [-1.207, 1.79, 14.452], [-8.012, 4.93, 14.534], [-6.142, 3.6, 16.048], [-12.605, 3.45, 16.01], [-9.188, 0.622, 16.032], [-2.978, 0.535, 16.113], [-10.44, 4.584, 17.145], [-0.736, 5.579, 17.295], [-3.935, 4.534, 17.428], [-1.808, 2.596, 17.41], [-5.049, 1.512, 17.491], [-8.284, 2.659, 17.437], [-11.524, 1.449, 17.424], [-7.147, 5.682, 17.536], [-9.366, 0.51, 18.862], [-2.83, 0.518, 18.947], [-12.576, 3.552, 18.881], [-6.096, 3.574, 18.93], [-11.482, 5.619, 20.299], [-5.004, 5.62, 20.394], [-0.689, 1.495, 20.336], [-7.167, 1.496, 20.358], [-10.404, 2.593, 20.304], [-3.925, 2.593, 20.388], [-1.79, 4.55, 20.332], [-8.269, 4.551, 20.361], [-12.576, 3.578, 21.762], [-6.098, 3.556, 21.812], [-2.886, 0.512, 21.829], [-9.308, 0.52, 21.746]]}}, {"contact_face": "(100)", "contact_strains_percent": [6.8, 0.7], "area_angstrom2": 79.1, "formula": "As39In40Rh16Sn38", "electron_barrier_eV": -0.43, "hole_barrier_eV": 0.68, "interface_energy_J_per_m2": 0.85, "k_mesh": [4, 2, 1], "largest_force_eV_per_angstrom": 0.097, "relaxation_settled": true, "thickest_mixed_layer_angstrom": 0.1, "contact_atoms": 54, "contact_atoms_over_3.6_angstrom_from_the_semiconductors": 37, "structure_from_the_learned_potential": {"lattice_angstrom": [[0.0, 6.108, 0.0], [-12.957, 0.0, 0.0], [6.792, 0.173, 43.649]], "species": ["Sn", "Sn", "Sn", "Sn", "Rh", "Rh", "Rh", "Rh", "Sn", "Sn", "Sn", "Sn", "Sn", "Sn", "Sn", "As", "In", "In", "As", "As", "In", "As", "In", "In", "In", "As", "As", "As", "As", "In", "As", "In", "In", "As", "In", "In", "As", "In", "As", "In", "As", "In", "As", "In", "As", "In", "As", "In", "As", "In", "As", "In", "As", "In", "As", "In", "As", "In", "As", "In", "As", "In", "As", "In", "As", "In", "As", "In", "As", "In", "As", "In", "As", "In", "As", "In", "In", "In", "As", "As", "As", "As", "In", "In", "As", "As", "In", "In", "As", "In", "As", "In", "As", "Sn", "In", "Sn", "Sn", "Sn", "Sn", "Sn", "Sn", "Rh", "Rh", "Rh", "Rh", "Sn", "Sn", "Sn", "Sn", "Sn", "Sn", "Sn", "Sn", "Rh", "Rh", "Rh", "Rh", "Sn", "Sn", "Sn", "Sn", "Sn", "Sn", "Sn", "Sn", "Rh", "Rh", "Rh", "Rh", "Sn", "Sn", "Sn", "Sn"], "cartesian_positions_angstrom": [[-12.288, 4.958, -19.418], [-3.463, 1.956, -19.112], [-10.023, 1.915, -19.035], [-5.654, 4.93, -18.836], [-7.863, 3.394, -18.214], [-7.774, 0.419, -18.203], [-1.297, 0.367, -18.094], [-1.244, 3.493, -18.033], [-3.325, 4.945, -16.928], [-12.145, 2.011, -16.901], [-5.77, 1.906, -16.971], [-9.388, 4.991, -16.655], [-12.546, 5.141, -16.39], [-2.445, 1.827, -16.213], [-8.627, 1.853, -16.054], [-4.291, 4.711, -14.256], [-6.448, 3.08, -14.198], [-10.781, 2.864, -14.016], [-8.702, 4.587, -14.048], [-12.932, 4.468, -13.859], [-2.258, 3.131, -13.684], [-6.454, 1.584, -11.983], [-4.354, 0.0, -11.943], [-8.587, 0.026, -11.896], [-12.926, 6.109, -11.781], [-10.771, 1.473, -11.813], [-2.166, 1.455, -11.723], [-4.334, 4.585, -9.768], [-8.601, 4.588, -9.747], [-6.469, 3.03, -9.745], [-0.001, 4.553, -9.669], [-10.767, 3.082, -9.689], [-2.183, 3.066, -9.617], [-6.476, 1.529, -7.575], [-4.339, 6.091, -7.567], [-8.623, 6.098, -7.56], [-10.776, 1.524, -7.56], [-12.941, 6.122, -7.533], [-2.17, 1.496, -7.522], [-10.797, 3.054, -5.399], [0.0, 4.581, -5.399], [-6.478, 3.054, -5.399], [-8.638, 4.581, -5.399], [-2.16, 3.054, -5.399], [-4.319, 4.581, -5.399], [-8.638, 0.0, -3.239], [-10.797, 1.527, -3.239], [-4.319, 0.0, -3.239], [-6.478, 1.527, -3.239], [0.0, 0.0, -3.239], [-2.16, 1.527, -3.239], [-6.478, 3.054, -1.08], [-8.638, 4.581, -1.08], [-2.16, 3.054, -1.08], [-4.319, 4.581, -1.08], [-10.797, 3.054, -1.08], [0.0, 4.581, -1.08], [-4.319, 0.0, 1.08], [-6.478, 1.527, 1.08], [0.0, 0.0, 1.08], [-2.16, 1.527, 1.08], [-8.638, 0.0, 1.08], [-10.797, 1.527, 1.08], [-2.16, 3.054, 3.239], [-4.319, 4.581, 3.239], [-10.797, 3.054, 3.239], [0.0, 4.581, 3.239], [-6.478, 3.054, 3.239], [-8.638, 4.581, 3.239], [0.0, 0.0, 5.399], [-2.16, 1.527, 5.399], [-8.638, 0.0, 5.399], [-10.797, 1.527, 5.399], [-4.319, 0.0, 5.399], [-6.478, 1.527, 5.399], [-10.818, 3.079, 7.512], [-6.488, 3.066, 7.532], [-2.16, 3.059, 7.544], [-8.644, 4.585, 7.577], [-4.322, 4.584, 7.566], [-0.018, 4.59, 7.589], [-10.85, 1.45, 9.612], [-8.655, 0.016, 9.724], [-4.277, 0.063, 9.67], [-6.487, 1.518, 9.706], [-2.136, 1.576, 9.761], [-0.063, 6.069, 9.78], [-6.448, 3.165, 11.741], [-4.298, 4.695, 11.839], [-10.977, 3.056, 11.62], [-8.755, 4.488, 11.831], [-2.156, 3.054, 11.951], [-12.983, 4.706, 12.081], [-11.724, 1.941, 14.205], [-9.257, 5.213, 14.31], [-3.138, 5.366, 14.221], [-5.61, 2.168, 14.319], [0.241, 5.125, 14.955], [-8.68, 2.127, 15.09], [-2.248, 2.202, 14.84], [-6.302, 5.191, 15.169], [-4.344, 0.724, 16.175], [-4.238, 3.713, 16.155], [-10.725, 3.608, 16.149], [-10.644, 0.495, 16.214], [0.041, 2.133, 17.124], [-8.536, 5.134, 17.316], [-6.473, 2.141, 17.288], [-2.081, 5.149, 17.204], [-11.802, 5.14, 18.265], [-5.33, 5.19, 18.252], [-9.65, 2.102, 18.264], [-3.166, 2.134, 18.241], [-7.499, 3.616, 19.376], [-0.991, 3.634, 19.294], [-7.486, 0.587, 19.391], [-0.998, 0.588, 19.226], [-3.13, 5.172, 20.338], [-9.673, 5.152, 20.38], [-5.308, 2.106, 20.355], [-11.811, 2.102, 20.362], [-8.586, 2.102, 21.439], [-2.052, 2.095, 21.376], [-6.421, 5.151, 21.365], [0.069, 5.169, 21.427], [-4.202, 0.604, 22.443], [-10.727, 0.572, 22.486], [-4.198, 3.607, 22.412], [-10.727, 3.657, 22.514], [0.093, 2.097, 23.447], [-6.398, 2.104, 23.504], [-2.108, 5.157, 23.474], [-8.612, 5.154, 23.504]]}, "structure_relaxed_in_r2scan": {"lattice_angstrom": [[0.0, 6.108, 0.0], [-12.957, 0.0, 0.0], [6.779, 0.193, 43.6]], "species": ["Sn", "Sn", "Sn", "Sn", "Rh", "Rh", "Rh", "Rh", "Sn", "Sn", "Sn", "Sn", "Sn", "Sn", "Sn", "As", "In", "In", "As", "As", "In", "As", "In", "In", "In", "As", "As", "As", "As", "In", "As", "In", "In", "As", "In", "In", "As", "In", "As", "In", "As", "In", "As", "In", "As", "In", "As", "In", "As", "In", "As", "In", "As", "In", "As", "In", "As", "In", "As", "In", "As", "In", "As", "In", "As", "In", "As", "In", "As", "In", "As", "In", "As", "In", "As", "In", "In", "In", "As", "As", "As", "As", "In", "In", "As", "As", "In", "In", "As", "In", "As", "In", "As", "Sn", "In", "Sn", "Sn", "Sn", "Sn", "Sn", "Sn", "Rh", "Rh", "Rh", "Rh", "Sn", "Sn", "Sn", "Sn", "Sn", "Sn", "Sn", "Sn", "Rh", "Rh", "Rh", "Rh", "Sn", "Sn", "Sn", "Sn", "Sn", "Sn", "Sn", "Sn", "Rh", "Rh", "Rh", "Rh", "Sn", "Sn", "Sn", "Sn"], "cartesian_positions_angstrom": [[-12.276, 4.946, -19.343], [-3.442, 1.945, -19.092], [-10.036, 1.904, -19.014], [-5.64, 4.92, -18.784], [-7.863, 3.377, -18.245], [-7.773, 0.403, -18.239], [-1.33, 0.375, -18.075], [-1.242, 3.457, -18.012], [-3.314, 4.932, -16.947], [-12.138, 1.996, -16.865], [-5.763, 1.914, -17.008], [-9.407, 4.962, -16.702], [-12.569, 5.147, -16.365], [-2.436, 1.811, -16.167], [-8.606, 1.768, -16.055], [-4.286, 4.743, -14.247], [-6.422, 3.075, -14.248], [-10.823, 2.849, -14.093], [-8.702, 4.567, -14.084], [-12.956, 4.479, -13.827], [-2.278, 3.139, -13.671], [-6.467, 1.599, -11.986], [-4.351, 0.025, -11.954], [-8.6, 0.022, -11.951], [-12.926, 6.146, -11.797], [-10.768, 1.502, -11.833], [-2.168, 1.481, -11.689], [-4.338, 4.596, -9.764], [-8.601, 4.603, -9.761], [-6.472, 3.034, -9.759], [0.002, 4.572, -9.674], [-10.767, 3.09, -9.717], [-2.179, 3.085, -9.611], [-6.479, 1.536, -7.57], [-4.34, 6.096, -7.577], [-8.625, 6.097, -7.576], [-10.774, 1.537, -7.564], [-12.934, 6.126, -7.544], [-2.167, 1.502, -7.513], [-10.797, 3.054, -5.399], [0.0, 4.581, -5.399], [-6.478, 3.054, -5.399], [-8.638, 4.581, -5.399], [-2.16, 3.054, -5.399], [-4.319, 4.581, -5.399], [-8.638, 0.0, -3.239], [-10.797, 1.527, -3.239], [-4.319, 0.0, -3.239], [-6.478, 1.527, -3.239], [0.0, 0.0, -3.239], [-2.16, 1.527, -3.239], [-6.478, 3.054, -1.08], [-8.638, 4.581, -1.08], [-2.16, 3.054, -1.08], [-4.319, 4.581, -1.08], [-10.797, 3.054, -1.08], [0.0, 4.581, -1.08], [-4.319, 0.0, 1.08], [-6.478, 1.527, 1.08], [0.0, 0.0, 1.08], [-2.16, 1.527, 1.08], [-8.638, 0.0, 1.08], [-10.797, 1.527, 1.08], [-2.16, 3.054, 3.239], [-4.319, 4.581, 3.239], [-10.797, 3.054, 3.239], [0.0, 4.581, 3.239], [-6.478, 3.054, 3.239], [-8.638, 4.581, 3.239], [0.0, 0.0, 5.399], [-2.16, 1.527, 5.399], [-8.638, 0.0, 5.399], [-10.797, 1.527, 5.399], [-4.319, 0.0, 5.399], [-6.478, 1.527, 5.399], [-10.818, 3.081, 7.523], [-6.484, 3.069, 7.551], [-2.157, 3.056, 7.57], [-8.644, 4.586, 7.563], [-4.318, 4.59, 7.561], [-0.019, 4.596, 7.583], [-10.85, 1.459, 9.594], [-8.657, 0.021, 9.721], [-4.27, 0.058, 9.693], [-6.482, 1.517, 9.7], [-2.135, 1.583, 9.772], [-0.058, 6.069, 9.803], [-6.449, 3.166, 11.751], [-4.287, 4.654, 11.831], [-10.948, 3.03, 11.651], [-8.742, 4.503, 11.815], [-2.131, 2.998, 12.044], [-12.971, 4.692, 12.078], [-11.634, 1.907, 14.186], [-9.326, 5.19, 14.318], [-3.177, 5.346, 14.243], [-5.62, 2.138, 14.357], [0.214, 5.138, 14.968], [-8.689, 2.118, 15.141], [-2.227, 2.206, 14.948], [-6.307, 5.187, 15.216], [-4.326, 0.709, 16.209], [-4.252, 3.685, 16.21], [-10.763, 3.606, 16.192], [-10.643, 0.489, 16.247], [0.011, 2.118, 17.094], [-8.551, 5.14, 17.321], [-6.445, 2.141, 17.313], [-2.067, 5.162, 17.19], [-11.796, 5.144, 18.296], [-5.334, 5.195, 18.274], [-9.656, 2.095, 18.28], [-3.171, 2.146, 18.283], [-7.495, 3.628, 19.367], [-0.985, 3.639, 19.286], [-7.473, 0.594, 19.391], [-1.001, 0.586, 19.21], [-3.138, 5.182, 20.325], [-9.671, 5.161, 20.355], [-5.287, 2.113, 20.342], [-11.796, 2.113, 20.35], [-8.561, 2.112, 21.439], [-2.049, 2.089, 21.368], [-6.423, 5.158, 21.36], [0.067, 5.174, 21.425], [-4.229, 0.597, 22.45], [-10.72, 0.574, 22.48], [-4.228, 3.634, 22.405], [-10.703, 3.658, 22.505], [0.083, 2.105, 23.38], [-6.404, 2.101, 23.478], [-2.102, 5.166, 23.398], [-8.582, 5.16, 23.462]]}}, {"contact_face": "(110)", "contact_strains_percent": [6.8, -5.0], "area_angstrom2": 52.8, "formula": "As24In22Rh8Sn22", "electron_barrier_eV": -0.62, "hole_barrier_eV": 0.87, "interface_energy_J_per_m2": 1.01, "k_mesh": [4, 4, 1], "largest_force_eV_per_angstrom": 0.079, "relaxation_settled": true, "thickest_mixed_layer_angstrom": 0.0, "contact_atoms": 30, "contact_atoms_over_3.6_angstrom_from_the_semiconductors": 20, "structure_from_the_learned_potential": {"lattice_angstrom": [[0.0, 6.108, 0.0], [-8.638, 0.0, 0.0], [2.138, -3.06, 37.429]], "species": ["Sn", "Sn", "Sn", "Sn", "Sn", "Sn", "Sn", "In", "As", "As", "As", "As", "In", "In", "In", "As", "As", "In", "In", "As", "In", "As", "In", "As", "In", "As", "In", "As", "In", "As", "In", "As", "In", "As", "In", "As", "In", "As", "In", "As", "In", "As", "In", "As", "As", "In", "In", "In", "As", "As", "As", "As", "In", "Sn", "Sn", "Sn", "Sn", "Sn", "Rh", "Rh", "Rh", "Rh", "Sn", "Sn", "Sn", "Sn", "Sn", "Sn", "Sn", "Sn", "Sn", "Sn", "Rh", "Rh", "Rh", "Rh"], "cartesian_positions_angstrom": [[0.004, 5.198, -15.813], [-4.315, 2.191, -15.605], [-1.459, 2.216, -14.251], [-7.169, 2.22, -14.252], [-2.718, 5.0, -14.225], [-5.916, 5.0, -14.221], [0.01, 5.745, -12.17], [-4.309, 6.14, -11.832], [-2.042, 1.438, -11.757], [-6.574, 1.438, -11.758], [-4.312, 4.534, -9.752], [0.01, 4.624, -9.725], [-2.113, 3.08, -9.669], [-6.51, 3.076, -9.667], [-4.316, 6.08, -7.562], [-2.169, 1.518, -7.56], [-6.461, 1.516, -7.558], [0.003, 0.033, -7.522], [-2.16, 3.054, -5.399], [-4.319, 4.581, -5.399], [-6.478, 3.054, -5.399], [0.0, 4.581, -5.399], [0.0, 0.0, -3.239], [-2.16, 1.527, -3.239], [-4.319, 0.0, -3.239], [-6.478, 1.527, -3.239], [-6.478, 3.054, -1.08], [0.0, 4.581, -1.08], [-2.16, 3.054, -1.08], [-4.319, 4.581, -1.08], [-4.319, 0.0, 1.08], [-6.478, 1.527, 1.08], [0.0, 0.0, 1.08], [-2.16, 1.527, 1.08], [-2.16, 3.054, 3.239], [-4.319, 4.581, 3.239], [-6.478, 3.054, 3.239], [0.0, 4.581, 3.239], [0.0, 0.0, 5.399], [-2.16, 1.527, 5.399], [-4.319, 0.0, 5.399], [-6.478, 1.527, 5.399], [-6.484, 3.089, 7.523], [-4.31, 4.573, 7.562], [-0.017, 4.573, 7.561], [-2.164, 3.028, 7.56], [-8.607, 0.033, 9.664], [-4.362, 0.029, 9.669], [-6.483, 1.572, 9.729], [-2.166, 1.488, 9.752], [-4.439, 4.496, 11.756], [-8.541, 4.501, 11.755], [-2.17, 3.097, 11.827], [-6.492, 2.697, 12.168], [-3.791, 1.965, 14.206], [-0.57, 1.962, 14.209], [-5.029, 5.284, 14.245], [-7.953, 5.284, 14.245], [-4.321, 3.664, 16.325], [0.024, 0.583, 16.579], [-4.375, 0.585, 16.582], [-0.032, 3.663, 16.322], [-2.175, 5.258, 15.597], [-6.496, 2.161, 15.826], [-6.496, 5.121, 17.264], [-2.177, 2.127, 17.141], [-3.605, 5.107, 18.705], [-7.978, 2.189, 18.712], [-5.017, 2.192, 18.712], [-0.747, 5.105, 18.708], [-2.176, 2.118, 20.273], [-6.494, 5.111, 20.16], [-4.371, 0.57, 20.831], [-0.026, 3.645, 21.098], [-4.327, 3.645, 21.099], [0.019, 0.565, 20.838]]}, "structure_relaxed_in_r2scan": {"lattice_angstrom": [[0.0, 6.108, 0.0], [-8.638, 0.0, 0.0], [2.142, -3.025, 37.462]], "species": ["Sn", "Sn", "Sn", "Sn", "Sn", "Sn", "Sn", "In", "As", "As", "As", "As", "In", "In", "In", "As", "As", "In", "In", "As", "In", "As", "In", "As", "In", "As", "In", "As", "In", "As", "In", "As", "In", "As", "In", "As", "In", "As", "In", "As", "In", "As", "In", "As", "As", "In", "In", "In", "As", "As", "As", "As", "In", "Sn", "Sn", "Sn", "Sn", "Sn", "Rh", "Rh", "Rh", "Rh", "Sn", "Sn", "Sn", "Sn", "Sn", "Sn", "Sn", "Sn", "Sn", "Sn", "Rh", "Rh", "Rh", "Rh"], "cartesian_positions_angstrom": [[-0.002, 5.179, -15.899], [-4.321, 2.139, -15.834], [-1.455, 2.217, -14.26], [-7.184, 2.219, -14.26], [-2.662, 5.003, -14.165], [-5.974, 5.004, -14.168], [0.005, 5.648, -12.208], [-4.312, 6.137, -11.806], [-2.042, 1.427, -11.775], [-6.583, 1.426, -11.778], [-4.315, 4.538, -9.718], [0.005, 4.624, -9.713], [-2.115, 3.076, -9.709], [-6.514, 3.074, -9.711], [-4.317, 6.099, -7.565], [-2.17, 1.533, -7.557], [-6.464, 1.533, -7.558], [0.002, 0.037, -7.54], [-2.16, 3.054, -5.399], [-4.319, 4.581, -5.399], [-6.478, 3.054, -5.399], [0.0, 4.581, -5.399], [0.0, 0.0, -3.239], [-2.16, 1.527, -3.239], [-4.319, 0.0, -3.239], [-6.478, 1.527, -3.239], [-6.478, 3.054, -1.08], [0.0, 4.581, -1.08], [-2.16, 3.054, -1.08], [-4.319, 4.581, -1.08], [-4.319, 0.0, 1.08], [-6.478, 1.527, 1.08], [0.0, 0.0, 1.08], [-2.16, 1.527, 1.08], [-2.16, 3.054, 3.239], [-4.319, 4.581, 3.239], [-6.478, 3.054, 3.239], [0.0, 4.581, 3.239], [0.0, 0.0, 5.399], [-2.16, 1.527, 5.399], [-4.319, 0.0, 5.399], [-6.478, 1.527, 5.399], [-6.481, 3.095, 7.537], [-4.309, 4.59, 7.557], [-0.016, 4.589, 7.556], [-2.163, 3.049, 7.561], [-8.603, 0.03, 9.702], [-4.364, 0.028, 9.706], [-6.483, 1.576, 9.71], [-2.166, 1.492, 9.713], [-4.436, 4.49, 11.772], [-8.535, 4.494, 11.767], [-2.165, 3.092, 11.8], [-6.489, 2.606, 12.202], [-3.843, 1.972, 14.149], [-0.514, 1.97, 14.148], [-5.041, 5.291, 14.247], [-7.948, 5.292, 14.245], [-4.325, 3.636, 16.313], [0.017, 0.564, 16.541], [-4.375, 0.564, 16.543], [-0.032, 3.636, 16.307], [-2.179, 5.214, 15.842], [-6.497, 2.151, 15.879], [-6.498, 5.101, 17.28], [-2.179, 2.13, 17.177], [-3.647, 5.104, 18.727], [-7.97, 2.133, 18.72], [-5.026, 2.134, 18.72], [-0.71, 5.104, 18.727], [-2.178, 2.135, 20.277], [-6.498, 5.103, 20.165], [-4.379, 0.57, 20.898], [-0.029, 3.643, 21.136], [-4.329, 3.643, 21.135], [0.02, 0.569, 20.9]]}}], "notes_on_the_results": {"notes": ["at electron barriers under 0.11 eV the Fermi level is inside r²SCAN's own conduction band, whose electrons may hold the barrier up", "the search could add or remove atoms at the chemical potentials given, as if from a reservoir, and the interface energy includes what that gained; had the two crystals been their only source, with pure elements left over, the same cells would give 1.04 J/m², or less if those elements reacted in turn"]}, "run_times": ["structure search with the learned potential PET-MAD, 4 runs (76 to 133 atoms): 364 to 893 s each on 16 vCPUs (AMD EPYC).", "r²SCAN relaxation in our DFT code, 4 runs (76 to 133 atoms): 80 to 482 s each on 16 vCPUs (AMD EPYC, Intel Xeon).", "r²SCAN single point in our DFT code (88 atoms): 522 s on 16 vCPUs (AMD EPYC).", "r²SCAN single point in our DFT code, 3 runs (76 to 133 atoms): 288 to 365 s each on 16 vCPUs (AMD EPYC, Intel Xeon)."]}